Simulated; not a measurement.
{"formula": "CaGaSbO5", "space_group": "C2/c", "property": "Seebeck coefficient against doping and temperature", "of": {"carriers": "electrons"}, "method": {"name": "Boltzmann equation at a constant relaxation time, on HSE06's bands with spin–orbit coupling, as our own script fitted them to its levels and r²SCAN's", "program": "The DFT code and BoltzTraP2 26.3.1", "known_error": "In our only tests with gaps over 1 eV in r²SCAN, on three oxides and TiCoSb, whose gaps reach 2.2 eV, it fell short of all 14 measured coefficients, typically by a third."}, "notes": ["BoltzTraP2 interpolated the bands from 205 k-points that symmetry leaves distinct, and misses further points near the edges by about 1 meV.", "Each mass is that of one parabolic band with as many electrons and the same conductivity or Seebeck coefficient.", "The values without an axis are for grains of all orientations side by side. In so low a symmetry the axes are the conductivity's principal ones, which are found anew at each doping and temperature.", "While one sign of carrier conducts, the coefficient depends on how the relaxation time changes with energy, and not on its length. The second set of values has scattering in proportion to the density of states, which in doped crystals missed measurements by more, nearly always falling short, and sometimes had the wrong sign.", "The highest power factor is sought among the dopings of 10¹⁷ to 10²¹ per cm³ that give the coefficient the carriers' own sign, and leave the Fermi level within 0.5 eV of the gap.", "Doping only moves the Fermi level in the static crystal's bands, which is crude at 10²¹ per cm³. Phonon drag and polarons are left out, and whether the crystal can be so doped or so heated isn't calculated.", "The remaining notes are on the crystal's structure and ground state.", "The gap in r²SCAN is typically 20 to 30% too narrow, by our tests."], "caution": "Some of these results are doubtful; see the notes after them.", "structure": {"cell": {"a": 6.73, "b": 9.093, "c": 7.323, "beta": 114.33}, "sites": [["Ca", "4e", 0, 0.333, 0.25], ["Ga", "4e", 0, 0.6858, 0.25], ["Sb", "4a", 0, 0, 0], ["O", "4e", 0, 0.0781, 0.25], ["O", "8f", 0.1069, 0.2011, 0.6037], ["O", "8f", 0.1917, 0.4472, 0.9219]], "relaxed_in": "r²SCAN", "starting_structure": "a calculated one from the Alexandria database"}, "values": {"net_doping_per_cm3": [1e+18, 1e+19, 1e+20, 1e+21], "seebeck_coefficient_microvolt_per_K": {"300 K": [-362, -175, -51, null], "600 K": [-452, -258, -96, null], "900 K": [-505, -309, -134, null]}, "seebeck_coefficient_with_scattering_by_density_of_states_microvolt_per_K": {"300 K": [-312, -135, -30, null], "600 K": [-402, -211, -62, null], "900 K": [-454, -260, -91, null]}, "seebeck_coefficient_by_axis_microvolt_per_K": {"best conducting": {"300 K": [-362, -175, -50, null], "600 K": [-452, -258, -97, null], "900 K": [-505, -309, -135, null]}, "second": {"300 K": [-362, -176, -51, null], "600 K": [-452, -258, -96, null], "900 K": [-506, -310, -133, null]}, "third": {"300 K": [-361, -175, -50, null], "600 K": [-451, -257, -96, null], "900 K": [-505, -309, -133, null]}}, "conductivity_over_relaxation_time_1e18_per_ohm_m_s": {"300 K": [0.077, 0.77, 7.2, null], "600 K": [0.075, 0.74, 7.0, null], "900 K": [0.072, 0.72, 6.9, null]}, "conductivity_over_relaxation_time_by_axis_1e18_per_ohm_m_s": {"best conducting": {"300 K": [0.079, 0.78, 7.3, null], "600 K": [0.076, 0.76, 7.1, null], "900 K": [0.074, 0.73, 7.0, null]}, "second": {"300 K": [0.078, 0.77, 7.2, null], "600 K": [0.075, 0.75, 7.1, null], "900 K": [0.073, 0.73, 7.0, null]}, "third": {"300 K": [0.075, 0.75, 6.9, null], "600 K": [0.073, 0.72, 6.8, null], "900 K": [0.07, 0.7, 6.7, null]}}, "fermi_level_above_the_conduction_band_bottom_eV": {"300 K": [-0.04, 0.03, 0.21, null], "600 K": [-0.14, -0.01, 0.2, null], "900 K": [-0.26, -0.08, 0.18, null]}, "conductivity_mass_in_electron_masses": {"300 K": [0.37, 0.37, 0.39, null], "600 K": [0.38, 0.38, 0.4, null], "900 K": [0.39, 0.39, 0.41, null]}, "seebeck_mass_in_electron_masses": {"300 K": [0.36, 0.36, 0.37, null], "600 K": [0.36, 0.36, 0.37, null], "900 K": [0.37, 0.37, 0.37, null]}, "highest_power_factor_over_relaxation_time_1e10_W_per_m_K2_s": {"300 K": 2.5, "600 K": 6.8, "900 K": 12}, "doping_at_that_power_factor_per_cm3": {"300 K": 2e+19, "600 K": 5e+19, "900 K": 1e+20}, "seebeck_coefficient_at_that_power_factor_microvolt_per_K": {"300 K": -130, "600 K": -135, "900 K": -136}, "gap_of_these_bands_eV": 4.35}, "ground_state": {"method": "r²SCAN", "program": "dft", "energy_above_hull_meV_per_atom": 0, "magnetic_order": "none"}, "notes_on_the_results": {"notes": ["The bands are r²SCAN's, corrected by a fit to HSE06's own levels at 40 k-points. Near the edges the fit misses a point that is left out of it by about 3 meV, on average.", "The bands have a gap of 4.35 eV, against a gap of 3.25 eV in r²SCAN with spin–orbit coupling.", "Within 0.3 eV of their bottom, the conduction bands have minima at Γ (one valley).", "A null Seebeck coefficient at one doping is where the Fermi level would lie over 0.5 eV beyond the gap, which wasn't calculated."]}, "run_times": {"this_property": ["r²SCAN+SOC single point with band energies, 5 runs (16 atoms, 48 k-points): from 8 s (bands at 10 k-points) to 35 s (bands at 66 k-points) on 16 vCPUs, summing to 1.9 min.", "Gaussian-process model of a hybrid's correction to the bands, 3 runs: 1 to 2 s each on 4 vCPUs (AMD EPYC), summing to 4 s.", "HSE06+SOC single point with band energies, 3 runs (16 atoms, 3×3×3 k-mesh, light settings): from 52 s (bands at 9 k-points) to 2.1 min (bands at 12 k-points) on 16 vCPUs, summing to 4.8 min.", "BoltzTraP2, band interpolation and Boltzmann transport (16 atoms, 11 bands, 205 irreducible k-points): 5 s on 4 vCPUs (AMD EPYC).", "BoltzTraP2, band interpolation and search for valleys (16 atoms, 11 bands, 205 irreducible k-points): 2 s on 4 vCPUs (AMD EPYC).", "Together these used 1.8 vCPU-hours."]}}